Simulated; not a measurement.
{"formula": "Zr3Mo", "space_group": "Imm2", "property": "electric field gradients and quadrupole couplings", "method": {"name": "r²SCAN", "program": "dft", "known_error": "In our tests on 74 crystals, 83 quadrupole couplings of various elements lay typically 10% from the measured ones, and within 25% four times in five, though small ones can be far off."}, "notes": ["The gradients are for atoms at rest. Vzz is the tensor's principal value of largest size. A coupling is the size of eQVzz/h, for the isotope's tabulated quadrupole moment Q (Stone, IAEA, INDC(NDS)-0833, 2021). A site's number counts its element's sites in the structure's order."], "caution": "Some of these results are doubtful; see the notes after them.", "structure": {"cell": {"a": 3.429, "b": 9.891, "c": 4.973}, "sites": [["Zr", "2a", 0, 0, 0], ["Zr", "4d", 0, 0.2172, 0.4912], ["Mo", "2b", 0, 0.5, 0.0235]], "relaxed_in": "r²SCAN", "starting_structure": "a calculated one from the Alexandria database"}, "values": {"sites": {"Zr1": {"Vzz_1e21_V_per_m2": -5.13, "asymmetry": 0.76, "isotope": "91Zr", "quadrupole_coupling_size_MHz": 21.8, "highest_NQR_line_MHz": 6.01}, "Zr2": {"Vzz_1e21_V_per_m2": 6.87, "asymmetry": 0.44, "isotope": "91Zr", "quadrupole_coupling_size_MHz": 29.2, "highest_NQR_line_MHz": 8.47}, "Mo": {"Vzz_1e21_V_per_m2": 7.23, "asymmetry": 0.23, "Vzz_axis": "along b", "isotope": "95Mo", "quadrupole_coupling_size_MHz": 3.84, "highest_NQR_line_MHz": 1.14}}}, "ground_state": {"method": "r²SCAN", "program": "dft", "energy_above_hull_meV_per_atom": 59, "magnetic_order": "none"}, "notes_on_the_results": {"notes": ["By Löwdin's projections, Mo's d orbitals hold 5.58 electrons, and dxy + dx²−y² − (dxz + dyz)/2 − dz² is −0.08, with z along the axis of Vzz. These counts move charge from anions to cations, so they compare only between sites with like neighbours, and to about 0.03 electron. A positive imbalance makes Vzz more positive, but uneven p orbitals, which aren't counted, often outweigh it.", "At Zr1 and Zr2, a coarser mesh of k-points may change the gradient by up to a quarter, or by 0.04 × 10²¹ V/m² where it is small."]}, "run_times": {"this_property": ["r²SCAN single point with electric field gradients, 2 runs (4 atoms): 16 s (5,184 k-points) and 33 s (12,288 k-points) on 16 vCPUs (AMD EPYC).", "r²SCAN single point (4 atoms, 2,560 k-points): 48 s on 4 vCPUs (AMD EPYC).", "Together these used 16 vCPU-minutes."]}}